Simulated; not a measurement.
{"subject": "Si₃Ge with C on 6.25% of the Ge sites (7.5×10²⁰ cm⁻³)", "series": ["Dopants on 6.25% of the Ge sites of Si₃Ge (7.5×10²⁰ cm⁻³)", "C on Ge in Si₃Ge"], "host": {"name": "Si₃Ge", "space_group": "P-4m2", "conventional_vectors_ang": {"a": [0.0, -3.886, 0.0], "b": [3.886, 0.0, 0.0], "c": [0.0, 0.0, 5.493]}, "about": "Its lattice was relaxed beforehand in our DFT code, with r²SCAN. It's an ordered model of an alloy whose real crystals are usually disordered.", "conduction_edge_at": "M", "valence_edge_at": "Γ"}, "cell": {"about": "One neutral dopant in a periodic cell with the undoped lattice, so the dopants form an ordered array, all of them substitutional, with no pairs, clusters or compensating defects. It doesn't show whether so much can be dissolved, or how much of it would be active in a real sample. In particular, one neutral dopant can't form a negative DX centre by taking another's electron.", "formula": "Ge15Si48C", "nearest_dopants_apart_ang": 11.0, "vectors_ang": [[0.0, 0.0, -10.985], [7.771, 7.771, 5.493], [7.771, -7.771, -5.493]]}, "structure": {"method": "r²SCAN in VASP 6.6.1 (our patched build), on a k-mesh of 3×3×3, through Γ, with our own optimiser. PBEsol first relaxed 6 starts with no symmetry in a cell of 64 atoms: the dopant on its site, with its neighbours moved out or in, with a bond broken in either of two ways, and shaken. r²SCAN then relaxed the lowest few there, each with the symmetry that it nearly had, and the best once more with no symmetry and a bond stretched. A form with less symmetry is taken only if it's lower by about 0.03 eV. In r²SCAN, a dopant whose valence differs from the replaced atom's began with a moment, and unless one is given lost it, or was lower without it. A hybrid's own relaxation, which wasn't run, might trap a carrier that this leaves free.", "site": "Ge site, beside 4 Si", "point_group": "-42m", "keeps_the_site's_symmetry": true, "dopant's_move_ang": 0.0, "bonds_ang": ["Si 2.023", "Si 2.023", "Si 2.023", "Si 2.023"], "the_replaced_atom's_bonds_ang": ["Si 2.396", "Si 2.396", "Si 2.396", "Si 2.396"], "atoms_near_the_dopant_ang": ["C 0.000 0.000 0.000", "Si 0.000 1.642 1.181", "Si 1.642 0.000 -1.181", "Si -1.642 0.000 -1.181", "Si 0.000 -1.642 1.181", "Si 1.904 1.886 2.654", "Si -1.904 1.886 2.654", "Si -1.886 -1.904 -2.654", "Si 1.886 -1.904 -2.654", "Si 1.886 1.904 -2.653", "Si -1.886 1.904 -2.654", "Si -1.904 -1.886 2.653", "Si 1.904 -1.886 2.653", "Ge 3.795 0.000 -0.004", "Ge -3.795 0.000 -0.004", "Ge 0.000 3.795 0.004", "Ge 0.000 -3.795 0.004"]}, "lattice_strain": {"method": "r²SCAN in VASP 6.6.1 (our patched build): the doped cell's stress, less the undoped cell's and corrected for the plane waves' cutoff and the forces left on its atoms, over the host's stiffness. This is the strain that would free the cell, to first order, averaged over the dopant's orientations. It includes the free carriers' own effect. The bands below are at the undoped lattice, and the gap's further change is the undoped host's under this strain, in r²SCAN.", "known_error": "Against measured lattices, for 17 dopants in Si, Ge, diamond, GaAs, GaSb and two oxides, the median error in the strain over the dopants' density was 0.25 Å³, or 9%, with every sign right, which passed our check. In those oxides, Nb's in SrTiO₃ was 1% too large, and Sn's in In₂O₃ 37% too small. It has no layered host.", "mean_linear_strain_percent": -0.697, "by_axis_percent": {"across c": -0.672, "along c": -0.746}, "linear_strain_over_the_dopants'_density_ang3": -9.25, "gap's_further_change_eV": -0.038}, "bands": {"method": "Each method is a self-consistent run in VASP 6.6.1 (our patched build) on the structure above, with a Gaussian smearing of 0.08 eV and no spin–orbit coupling. Our own script unfolds its orbitals by projecting them on the host's Bloch states. A doped cell's band edge is where most of the weight of the host's edge state has gone, so the dopant's own states may lie in the gap beyond it. Where the dopant splits degenerate states, an edge or valley is the mean of those that fold onto one k-point of the cell. Changes are from the same cell with no dopant, and an edge's own shift is against the mean potential at the cores of the host's atoms beyond the dopant's neighbours. A share on an atom is that of the weight within all the atoms' spheres. Carriers count as free where over half of their orbital (or 35%, if that gives a whole number of them) lies on the host's few states nearest the edge, or nearly all on its nearest dozen, and the edge itself holds some. Two filled orbitals that share one such state evenly count as one. The plane waves reach 430 eV, with the PAW files C_GW, Ge_GW and Si_GW. The array folds host states near the conduction edge onto each other, and the dopant's self-consistent potential mixes them. The scattering potential is the root-mean-square matrix element between those that first become nearly level, about 0.21 eV from the edge and 0.57 Å⁻¹ apart, times the cell's volume. Where a second band is nearly level at the same wavevector, the mean includes the element with it too, which may be zero by symmetry. In the Born approximation the rate of scattering between them goes as its square. It isn't a mobility, and says nothing of scattering between other states. It's left out where the dopant mixes them strongly with further levels.", "known_error": "For 11 isovalent dopants in tetrahedral hosts and In₂O₃, HSE06's change of gap, with the lattice free, always had the measured sign, and a median error of 0.02 eV, or 18% (15 to 34% in the meta-GGAs). It missed our check on the differences between one host's dopants. In our tests on F in ZnO and Al in Si, a cutoff of 620 eV with finer grids moved the meta-GGAs' change of gap, Fermi level and mass by at most 1%. For Al in 54 atoms of Si, a finer k-mesh moved HSE06's by 3%, 1% and under 1%. The array's shape matters. For 147 dopants in two shapes of cell, scaled to one concentration, r²SCAN's change of gap differed by a median of 0.012 eV (28% of it), and for one in ten by over 0.04 eV, or more than its own size.", "HSE06, a screened hybrid": {"k_mesh": "2×2×2, shifted off Γ", "spin": "It was run without spin.", "outcome": "It gives no free carriers.", "undoped_gap_eV": 0.907, "gap_change_eV": 0.032, "conduction_edge": {"shift_eV": 0.011, "weight_kept_percent": 94, "on_the_dopant_percent": 1.2}, "valence_edge": {"shift_eV": -0.021, "weight_kept_percent": 95, "on_the_dopant_percent": 1.4}, "gap_between_the_cell's_filled_and_empty_bands_at_the_k_points_run_eV": 0.94, "next_valleys": [{"band": "conduction", "at": "0.33 of the way from Γ to Z", "from_the_edge_when_undoped_eV": 0.179, "change_eV": -0.033}], "conduction_band_at_the_level_that_one_electron_for_each_dopant_would_reach": {"slope_over_the_undoped_band's": 0.97, "at_each_pair_of_k_points": [0.97, 0.97], "with_only_the_seven_nearest_put_down_to_the_array": 0.97, "with_the_array's_own_slowing": 0.95, "weight_kept_percent": 92, "on_the_dopant_percent": 1.6, "mostly_in_its_shell": "s", "on_the_replaced_atom_when_undoped_percent": 1.7}, "scattering_potential_for_electrons_eV_ang3": 14.0}, "r²SCAN, a meta-GGA": {"k_mesh": "6×6×6, shifted off Γ", "spin": "It was run without spin.", "outcome": "It gives no free carriers.", "undoped_gap_eV": 0.553, "gap_change_eV": 0.033, "conduction_edge": {"shift_eV": 0.01, "weight_kept_percent": 94, "on_the_dopant_percent": 1.4}, "valence_edge": {"shift_eV": -0.024, "weight_kept_percent": 95, "on_the_dopant_percent": 1.6}, "gap_between_the_cell's_filled_and_empty_bands_at_the_k_points_run_eV": 0.586, "next_valleys": [{"band": "conduction", "at": "0.33 of the way from Γ to Z", "from_the_edge_when_undoped_eV": 0.189, "change_eV": -0.034}], "conduction_band_at_the_level_that_one_electron_for_each_dopant_would_reach": {"slope_over_the_undoped_band's": 0.97, "at_each_pair_of_k_points": [0.97, 0.97], "with_only_the_seven_nearest_put_down_to_the_array": 0.97, "with_the_array's_own_slowing": 0.94, "weight_kept_percent": 91, "on_the_dopant_percent": 1.8, "mostly_in_its_shell": "s", "on_the_replaced_atom_when_undoped_percent": 1.7}, "scattering_potential_for_electrons_eV_ang3": 12.0}, "TASK, a meta-GGA made for band gaps": {"k_mesh": "6×6×6, shifted off Γ", "spin": "It was run without spin.", "outcome": "It gives no free carriers.", "undoped_gap_eV": 0.756, "gap_change_eV": 0.035, "conduction_edge": {"shift_eV": 0.01, "weight_kept_percent": 95, "on_the_dopant_percent": 1.4}, "valence_edge": {"shift_eV": -0.025, "weight_kept_percent": 95, "on_the_dopant_percent": 1.5}, "gap_between_the_cell's_filled_and_empty_bands_at_the_k_points_run_eV": 0.792, "next_valleys": [{"band": "conduction", "at": "0.33 of the way from Γ to Z", "from_the_edge_when_undoped_eV": 0.254, "change_eV": -0.045}], "conduction_band_at_the_level_that_one_electron_for_each_dopant_would_reach": {"slope_over_the_undoped_band's": 0.97, "at_each_pair_of_k_points": [0.97, 0.97], "with_only_the_seven_nearest_put_down_to_the_array": 0.97, "with_the_array's_own_slowing": 0.94, "weight_kept_percent": 90, "on_the_dopant_percent": 1.9, "mostly_in_its_shell": "s", "on_the_replaced_atom_when_undoped_percent": 1.6}, "scattering_potential_for_electrons_eV_ang3": 18.0}, "LAK, a meta-GGA made for gaps and bonding": {"k_mesh": "6×6×6, shifted off Γ", "spin": "It was run without spin.", "outcome": "It gives no free carriers.", "undoped_gap_eV": 0.929, "gap_change_eV": 0.026, "conduction_edge": {"shift_eV": 0.007, "weight_kept_percent": 94, "on_the_dopant_percent": 1.5}, "valence_edge": {"shift_eV": -0.019, "weight_kept_percent": 95, "on_the_dopant_percent": 1.4}, "gap_between_the_cell's_filled_and_empty_bands_at_the_k_points_run_eV": 0.955, "next_valleys": [{"band": "conduction", "at": "0.33 of the way from Γ to Z", "from_the_edge_when_undoped_eV": 0.156, "change_eV": -0.027}], "conduction_band_at_the_level_that_one_electron_for_each_dopant_would_reach": {"slope_over_the_undoped_band's": 0.97, "at_each_pair_of_k_points": [0.97, 0.97], "with_only_the_seven_nearest_put_down_to_the_array": 0.96, "with_the_array's_own_slowing": 0.94, "weight_kept_percent": 91, "on_the_dopant_percent": 1.8, "mostly_in_its_shell": "s", "on_the_replaced_atom_when_undoped_percent": 1.6}, "scattering_potential_for_electrons_eV_ang3": 12.0}, "agreement": "The methods agree on the number of free carriers. At the undoped lattice the gap widens in HSE06, r²SCAN, TASK and LAK."}, "run_times": ["PBEsol relaxation of a doped cell in VASP, 6 runs (64 atoms): 317 to 655 s each on 8 vCPUs (AMD EPYC, Intel Xeon).", "r²SCAN relaxation of a doped cell in VASP (64 atoms): 854 s on 16 vCPUs (AMD EPYC).", "r²SCAN relaxation of a doped cell in VASP (64 atoms): 1,621 s on 32 vCPUs (AMD EPYC).", "r²SCAN stress of the doped cell in VASP (64 atoms): 2,313 s on 32 vCPUs (AMD EPYC).", "r²SCAN stress of the undoped cell in VASP (64 atoms): 1,888 s on 32 vCPUs (AMD EPYC).", "r²SCAN bands of the doped cell in VASP (64 atoms): 1,178 s on 32 vCPUs (AMD EPYC).", "r²SCAN bands of the undoped cell in VASP (64 atoms): 933 s on 32 vCPUs (AMD EPYC).", "TASK bands of the doped cell in VASP (64 atoms): 1,045 s on 32 vCPUs (Intel Xeon).", "TASK bands of the undoped cell in VASP (64 atoms): 852 s on 32 vCPUs (AMD EPYC).", "LAK bands of the doped cell in VASP (64 atoms): 1,684 s on 32 vCPUs (AMD EPYC).", "LAK bands of the undoped cell in VASP (64 atoms): 719 s on 32 vCPUs (AMD EPYC).", "HSE06 bands of the doped cell in VASP (64 atoms): 1,979 s on 32 vCPUs (Intel Xeon).", "HSE06 bands of the undoped cell in VASP (64 atoms): 2,957 s on 32 vCPUs (AMD EPYC)."]}